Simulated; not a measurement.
{"formula": "Y6Pd5Zn", "space_group": "Cmmm", "property": "optical response and colour of a metal", "method": {"name": "r²SCAN", "program": "dft", "known_error": "In our tests on 21 metals, its reflectance near 633 nm missed the measured one by 4 percentage points in the median, but by 19 to 28 in copper, TiN and AuAl₂, and in an earlier test by 38 in VN."}, "notes": ["The spectrum is that of independent particles, without local fields or spin–orbit coupling. The free electrons' damping isn't calculated, but taken as 0.1 eV. The transitions between bands are smeared by 0.1 eV, and their lifetimes, which would smooth peaks and dips, are left out.", "A reflectance is a flat surface's at normal incidence, and the colour is that of its mirror reflection in daylight. They and ε are means over polarisations. The film is free-standing and has that mean ε, and the sunlight is AM1.5G. The sphere is far smaller than the wavelength, and a value for a range is a mean over photon energy.", "The lowest plasmon is taken as the first energy at which ε₁ rises through zero with an ε₂ under 2, or under 5 if that zero is sharp. The strongest peak of energy loss can lie far higher. Over 8 eV ε₁ often grazes zero, so the plasmon can be many eV wide, and another zero could have counted. Its energy hasn't been tested against measurement."], "values": {"unscreened_plasma_energy_of_free_electrons_eV": 4.98, "least_unscreened_plasma_energy_over_polarisations_eV": 4.8, "polarisation_of_plasmon_and_onset": "none, as they are those of the mean ε", "lowest_plasmon_eV": 11.25, "interband_onset_eV": null, "reflectance_percent": {"450 nm": 31, "550 nm": 45, "633 nm": 54, "650 nm": 55}, "permittivity_at_633_nm": {"ε1": -4.5, "ε2": 8.4}, "interband_ε2": {"0.5 eV": 59, "0.75 eV": 21, "1 eV": 13, "1.25 eV": 11, "1.5 eV": 9.3, "2 eV": 7.9, "3 eV": 5.5, "5 eV": 11}, "plasmonic_quality_−ε1/ε2_at_633_nm": 0.54, "colour_CIELAB": {"L*": 73, "a*": 3, "b*": 17, "C*": 17}, "sunlight_absorbed_by_an_opaque_piece_percent": 39, "daylight_through_a_10_nm_film_percent": 50, "width_of_hyperbolic_range_eV": 0.0, "absorption_of_a_small_sphere_in_water_um2_per_um3": {"400 to 700 nm": 32, "700 to 1350 nm": 7.9}, "mean_interband_ε2_from_800_to_2500_nm": 19}, "structure": {"cell": {"a": 4.963, "b": 14.91, "c": 7.008}, "sites": [["Y", "4k", 0, 0, 0.2462], ["Y", "8n", 0, 0.332, 0.2494], ["Pd", "2b", 0.5, 0, 0], ["Pd", "4i", 0, 0.1688, 0], ["Pd", "4j", 0, 0.1614, 0.5], ["Zn", "2c", 0.5, 0, 0.5]], "relaxed_in": "r²SCAN", "starting_structure": "a calculated one from the Alexandria database"}, "ground_state": {"method": "r²SCAN", "program": "dft", "energy_above_hull_meV_per_atom": 34, "magnetic_order": "none"}, "notes_on_the_results": {"notes": ["The free electrons' plasma energy is 4.98 eV (5.2 along a, 4.8 along b and 5.0 along c). The mean ε₁ first rises through zero at 2.65 eV, but with an ε₂ of 5.9 that is too damped to count as a plasmon. The lowest zero that is sharp, or has little loss, is the plasmon at 11.25 eV.", "Up to 8 eV, the mean ε₂ of the transitions between bands has a local peak of 11 at 4.9 eV. It is already over 1 at 0.3 eV, the lowest energy that is looked at, so no onset is given. A clear window, in which it stays under 1 just above the plasmon, is looked for only where the plasmon lies under 5 eV.", "Between 0.5 and 5 eV, a small sphere of it in water absorbs with its most prominent peak at 2.53 eV, where its cross-section for each volume is 36 μm² per μm³ and ε is −1.1 + 5.9i for the polarisation that absorbs most. The sphere's plasmon needs ε₁ near −3.5 and a small ε₂.", "From 2.56 eV to 2.70 eV, ε₁ is negative for one polarisation and positive for another. But to count as hyperbolic it has to be larger in size than ε₂ in both, and no such range is 0.05 eV wide. Within that stretch it comes nearest at 2.64 eV, where ε is 0.38 + 6.2i along a, −0.16 + 5.8i along b and −0.39 + 5.7i along c."]}, "run_times": {"this_property": ["r²SCAN single point with independent-particle optics (12 atoms, 216 k-points, 108-point k-mesh for the optics, 216 bands, k·p interpolation between the k-points): 2.5 min on 4 vCPUs (AMD EPYC)."]}}